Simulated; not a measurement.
{"formula": "Sc10C3Sb4", "space_group": "I4/mmm", "property": "Bader charges", "method": {"name": "r²SCAN, with Bader's analysis of the density", "program": "our DFT code", "known_error": "In our tests on over 100 crystals, our DFT code's and VASP's mean charges of an element differed by 0.01 e in the median, and by about 0.3 e at most, in perchlorates, where our DFT code's match a calculation with all the electrons."}, "notes": ["Sites are numbered by element in the order of the structure's list, and are given only where an element's atoms differ by 0.05 e or more.", "A Bader charge is not an oxidation state: in a salt it's usually smaller, and in an alloy it also counts how the atoms share the space.", "Our own script averages the atoms' charges, and gives any maximum of the density on a bond between two like atoms of a non-metal or metalloid to those atoms.", "Electrons between the atoms, as in an electride, count as an atom's unless the density has a maximum there.", "The values leave out spin–orbit coupling."], "values": {"mean_charges_e": {"Sc": 1.51, "C": -2.35, "Sb": -2.0}, "charges_of_unlike_sites_e": {"Sc1": 1.49, "Sc2": 1.48, "Sc3": 1.55, "Sc4": 1.51, "Sb1": -1.91, "Sb2": -2.09}, "mean_basin_volumes_Å3": {"Sc": 11.7, "C": 17.1, "Sb": 40.4}}, "structure": {"cell": {"a": 4.488, "c": 32.809}, "sites": [["Sc", "4c", 0, 0.5, 0], ["Sc", "4e", 0, 0, 0.0689], ["Sc", "4e", 0, 0, 0.2068], ["Sc", "8g", 0, 0.5, 0.1371], ["C", "2a", 0, 0, 0], ["C", "4e", 0, 0, 0.1384], ["Sb", "4e", 0, 0, 0.298], ["Sb", "4e", 0, 0, 0.4314]], "relaxed_in": "r²SCAN", "starting_structure": "a calculated one from the Alexandria database"}, "ground_state": {"method": "r²SCAN", "program": "our DFT code", "energy_above_hull_meV_per_atom": 0, "magnetic_order": "none"}, "run_times": {"this_property": ["Our DFT code, r²SCAN single point with Bader charges (17 atoms, 256 k-points): 48 s on 4 vCPUs (AMD EPYC)."]}}